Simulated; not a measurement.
{"formula": "Cs2OsS4", "space_group": "P2_1/m", "property": "magnetic ground state among collinear orders", "method": {"name": "r²SCAN+rVV10", "program": "dft", "known_error": "On insulators without a U in our tests, it told rightly whether a magnet has a net moment or is an antiferromagnet in 124 of 135, missed measured ordered moments by 0.4 μB on average, and gave an order to 9 of 22 that really have none. Its competing phases and elements may have used any of our builds. Put on one zero, their energies agreed within 0.13 meV per atom in nine of ten, but about one magnetic run in fifty ended in another state."}, "notes": ["The moments are spins alone, and a site's is that within a sphere whose radius is about 0.4 of its atom's shortest bond.", "A label such as S1 counts that element's sites, in the structure's order.", "The values with spin–orbit coupling rest on a further run, with no atom moved and the spins started along c. All the others leave it out.", "Without a U, the gap in r²SCAN+rVV10 of a compound with moments on an open d shell can be several times too narrow.", "The magnetic orders were compared without spin–orbit coupling, which is strong on Os, and can change which is lowest."], "caution": "Some of these results are doubtful; see the notes after them.", "structure": {"cell": {"a": 6.945, "b": 7.115, "c": 9.894, "beta": 111.02}, "sites": [["Cs", "2e", 0.1207, 0.25, 0.3833], ["Cs", "2e", 0.2954, 0.25, 0.9817], ["Os", "2e", 0.659, 0.25, 0.76], ["S", "2e", 0.808, 0.25, 0.9956], ["S", "2e", 0.8878, 0.25, 0.6577], ["S", "4f", 0.535, 0.5039, 0.3052]], "relaxed_in": "r²SCAN+rVV10", "starting_structure": "a calculated one from the Alexandria database"}, "values": {"magnetic_order": "antiferromagnetic", "kind_of_order_is_decided_in_this_method": true, "net_moment_μB_per_formula_unit": 0.0, "site_moments_μB": {"Os": [0.71, -0.71], "S1": [0.1, -0.1], "S2": [0.11, -0.11], "S3": [0.12, -0.12]}, "with_spin_orbit": {"sizes_of_spin_moments_μB": {"Os": 0.69}}, "without_it_on_the_same_k_points": {"sizes_of_spin_moments_μB": {"Os": 0.71}}, "list_of_orders": [{"order": "the ground state's order (spins opposed in half of the Os–Os pairs at 5.99 Å, half at 6.44 Å, half at 6.90 Å and all at 6.94 Å)", "energy_meV_per_magnetic_atom": -21}, {"order": "spins opposed in half of the Os–Os pairs at 5.99 Å, half at 6.44 Å, half at 6.90 Å and none at 6.94 Å", "energy_meV_per_magnetic_atom": -21}, {"order": "spins opposed in all of the Os–Os pairs at 5.99 Å, all at 6.44 Å, all at 6.90 Å and none at 6.94 Å", "energy_meV_per_magnetic_atom": -12.1}, {"order": "spins opposed in all of the Os–Os pairs at 5.99 Å, all at 6.44 Å, none at 6.90 Å and all at 6.94 Å", "energy_meV_per_magnetic_atom": -11.9}, {"order": "parallel spins", "energy_meV_per_magnetic_atom": 0}]}, "ground_state": {"method": "r²SCAN+rVV10", "program": "dft", "energy_above_hull_meV_per_atom": 89}, "notes_on_the_results": {"notes": ["By their coarse meshes of k-points, the list's energies can be several meV off.", "The crystal's relaxation moved far from the starting structure.", "Spins are opposed in half of the Os–Os pairs at 5.99 Å and in half at 6.44 Å. The spins form (1 1 −1) layers 1.4 to 3.4 Å apart, two up and two down.", "This is the lowest state found from 16 collinear starts. The list's distances and energies, per Os, are from rougher runs with fewer k-points, on the structure relaxed from parallel spins. With the full k-points, and relaxed only where that promised a gain, this state lies 21 meV per Os below parallel spins. Relaxing this order promised next to no gain, so its structure is the one to which the parallel start relaxed. The list leaves out further states, from −8.4 up."]}}